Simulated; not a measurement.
{"formula": "Nb2MoS6", "space_group": "C2/m", "property": "optical response and colour of a metal", "method": {"name": "r²SCAN+rVV10", "program": "dft", "known_error": "In our tests on 21 metals, its reflectance near 633 nm missed the measured one by 4 percentage points in the median, but by 19 to 28 in copper, TiN and AuAl₂, and in an earlier test by 38 in VN."}, "notes": ["The spectrum is that of independent particles, without local fields or spin–orbit coupling. The free electrons' damping isn't calculated, but taken as 0.1 eV. The transitions between bands are smeared by 0.1 eV, and their lifetimes, which would smooth peaks and dips, are left out.", "A reflectance is a flat surface's at normal incidence, and the colour is that of its mirror reflection in daylight. They and ε are means over polarisations. The film is free-standing and has that mean ε, and the sunlight is AM1.5G. The sphere is far smaller than the wavelength, and a value for a range is a mean over photon energy. The dip is the lowest clear local minimum from 390 to 750 nm, and its place is only rough.", "Local fields would change ε most for light polarised perpendicular to its layers.", "The lowest plasmon is taken as the first energy at which ε₁ rises through zero with an ε₂ under 2, or under 5 if that zero is sharp. The strongest peak of energy loss can lie far higher. Over 8 eV ε₁ often grazes zero, so the plasmon can be many eV wide, and another zero could have counted. Its energy hasn't been tested against measurement."], "structure": {"cell": {"a": 15.617, "b": 3.363, "c": 7.102, "beta": 109.52}, "sites": [["Mo", "2a", 0, 0, 0], ["Nb", "4i", 0.3505, 0, 0.701], ["S", "4i", 0.1674, 0, 0.071], ["S", "4i", 0.1718, 0, 0.5687], ["S", "4i", 0.5085, 0, 0.754]], "relaxed_in": "r²SCAN+rVV10", "starting_structure": "a guess, made by putting other elements into a known structure and scaling its cell"}, "values": {"unscreened_plasma_energy_of_free_electrons_eV": 1.56, "least_unscreened_plasma_energy_over_polarisations_eV": 0.92, "polarisation_of_plasmon_and_onset": "in the direction in which the crystal conducts best", "lowest_plasmon_eV": 21.64, "interband_onset_eV": null, "reflectance_percent": {"450 nm": 32, "550 nm": 43, "633 nm": 41, "650 nm": 41}, "permittivity_at_633_nm": {"ε1": 9.8, "ε2": 14}, "dip_in_reflectance": {"wavelength_nm": 420, "reflectance_percent": 25}, "interband_ε2": {"0.5 eV": 13, "0.75 eV": 9.9, "1 eV": 8.5, "1.25 eV": 8.1, "1.5 eV": 6.9, "2 eV": 14, "3 eV": 4.3, "5 eV": 12}, "colour_CIELAB": {"L*": 71, "a*": -7, "b*": 10, "C*": 13}, "sunlight_absorbed_by_an_opaque_piece_percent": 62, "daylight_through_a_10_nm_film_percent": 32, "width_of_hyperbolic_range_eV": 0.11, "absorption_of_a_small_sphere_in_water_um2_per_um3": {"400 to 700 nm": 14, "700 to 1350 nm": 4.7}, "mean_interband_ε2_from_800_to_2500_nm": 8.9}, "ground_state": {"method": "r²SCAN+rVV10", "program": "dft", "energy_above_hull_meV_per_atom": 95, "magnetic_order": "none"}, "notes_on_the_results": {"notes": ["The free electrons' plasma energy is 1.56 eV (2.3 along b, 1.1 perpendicular to the ab plane and 0.9 along a). The plasmon is given for light polarised in the direction in which the crystal conducts best. That polarisation's ε₁ first rises through zero at 0.99 eV, but with an ε₂ of 11 that is too damped to count as a plasmon. The lowest zero that is sharp, or has little loss, is the plasmon at 21.64 eV.", "Up to 8 eV, the mean ε₂ of the transitions between bands has local peaks of 14 at 2.2 eV and 12 at 5.5 eV. For light polarised in the direction in which the crystal conducts best, the ε₂ of the transitions between bands is already over 1 at 0.3 eV, the lowest energy that is looked at, so no onset is given. A clear window, in which it stays under 1 just above the plasmon, is looked for only where the plasmon lies under 5 eV.", "At 633 nm, by axis, ε is 5.3 + 17i along b, 7.8 + 3.7i at 35° from a and 16 + 21i at 54° from c. Depending on the polarisation, the reflectance runs from 25 to 50%, a contrast of 25 points.", "Between 0.5 and 5 eV, a small sphere of it in water absorbs with its most prominent peak at 2.76 eV, where its cross-section for each volume is 26 μm² per μm³ and ε is −2.1 + 7.7i for the polarisation that absorbs most. The sphere's plasmon needs ε₁ near −3.5 and a small ε₂.", "From 0.56 eV to 0.67 eV the crystal is hyperbolic: ε₁ is negative for one polarisation and positive for another, and in both larger in size than ε₂. The loss matters least at 0.62 eV, where ε is −21 + 17i along b and 14 + 11i at 53° from a. Its lower end is set by the positive ε₁, and just beyond it ε is 12 + 12i at 52° from a. Its upper end is set by the negative ε₁, and just beyond it ε is −15 + 16i along b."]}, "run_times": {"this_property": ["r²SCAN+rVV10 single point with independent-particle optics (9 atoms, 405 k-points, 106 bands, k·p interpolation between the k-points): 37 s on 16 vCPUs (AMD EPYC)."]}}